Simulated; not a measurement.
{"formula": "IrAs2", "space_group": "P2_1/c", "property": "Seebeck coefficient against doping and temperature", "of": {"carriers": "holes"}, "method": {"name": "Boltzmann equation at a constant relaxation time, on HSE06's bands with spin–orbit coupling, as our own script fitted them to its levels and r²SCAN's", "program": "The DFT code and BoltzTraP2 26.3.1", "known_error": "In our tests on 16 doped crystals with gaps under 1 eV in r²SCAN, it missed 66 measured coefficients by 20 μV/K in the median, and nine in ten by under 70."}, "notes": ["BoltzTraP2 interpolated the bands from 604 k-points that symmetry leaves distinct, and misses further points near the edges by about 1 meV.", "Each mass is that of one parabolic band with as many holes and the same conductivity or Seebeck coefficient.", "The values without an axis are for grains of all orientations side by side. In so low a symmetry the axes are the conductivity's principal ones, which are found anew at each doping and temperature.", "While one sign of carrier conducts, the coefficient depends on how the relaxation time changes with energy, and not on its length. The second set of values has scattering in proportion to the density of states, which in doped crystals missed measurements by more, nearly always falling short, and sometimes had the wrong sign.", "Doping only moves the Fermi level in the static crystal's bands, which is crude at 10²¹ per cm³. Phonon drag and polarons are left out, and whether the crystal can be so doped or so heated isn't calculated."], "caution": "Some of these results are doubtful; see the notes after them.", "structure": {"cell": {"a": 6.09, "b": 6.097, "c": 6.189, "beta": 112.89}, "sites": [["Ir", "4e", 0.2275, 0.0004, 0.2085], ["As", "4e", 0.1616, 0.1291, 0.8161], ["As", "4e", 0.3456, 0.6256, 0.1265]], "relaxed_in": "r²SCAN", "starting_structure": "a measured one from the Crystallography Open Database"}, "values": {"net_doping_per_cm3": [1e+18, 1e+19, 1e+20, 1e+21], "seebeck_coefficient_microvolt_per_K": {"300 K": [500, 310, 161, 68], "600 K": [652, 455, 270, 118], "900 K": [718, 524, 330, 154]}, "seebeck_coefficient_with_scattering_by_density_of_states_microvolt_per_K": {"300 K": [379, 194, 69, 25], "600 K": [521, 325, 151, 47], "900 K": [603, 408, 220, 77]}, "seebeck_coefficient_by_axis_microvolt_per_K": {"best conducting": {"300 K": [493, 304, 157, 65], "600 K": [644, 447, 263, 114], "900 K": [712, 518, 324, 151]}, "second": {"300 K": [497, 308, 162, 67], "600 K": [651, 455, 270, 117], "900 K": [717, 523, 329, 152]}, "third": {"300 K": [518, 327, 169, 75], "600 K": [667, 470, 283, 126], "900 K": [728, 538, 343, 163]}}, "conductivity_over_relaxation_time_1e18_per_ohm_m_s": {"300 K": [0.071, 0.69, 6.4, 52], "600 K": [0.058, 0.58, 5.6, 47], "900 K": [0.049, 0.49, 4.8, 41]}, "conductivity_over_relaxation_time_by_axis_1e18_per_ohm_m_s": {"best conducting": {"300 K": [0.099, 0.97, 8.7, 65], "600 K": [0.078, 0.77, 7.4, 59], "900 K": [0.064, 0.63, 6.1, 52]}, "second": {"300 K": [0.072, 0.7, 6.3, 52], "600 K": [0.059, 0.58, 5.7, 47], "900 K": [0.05, 0.49, 4.8, 41]}, "third": {"300 K": [0.041, 0.41, 4.1, 39], "600 K": [0.039, 0.39, 3.8, 35], "900 K": [0.035, 0.35, 3.4, 31]}}, "undoped_seebeck_coefficient_microvolt_per_K": {"600 K": 645, "900 K": 408}, "undoped_seebeck_coefficient_with_scattering_by_density_of_states_microvolt_per_K": {"600 K": 801, "900 K": 499}, "undoped_seebeck_coefficient_by_axis_microvolt_per_K": {"best conducting": {"600 K": 679, "900 K": 424}, "second": {"600 K": 699, "900 K": 477}, "third": {"600 K": 515, "900 K": 300}}, "undoped_conductivity_over_relaxation_time_1e18_per_ohm_m_s": {"600 K": 3.7e-05, "900 K": 0.0053}, "undoped_conductivity_over_relaxation_time_by_axis_1e18_per_ohm_m_s": {"best conducting": {"600 K": 4.8e-05, "900 K": 0.0065}, "second": {"600 K": 3.6e-05, "900 K": 0.005}, "third": {"600 K": 2.7e-05, "900 K": 0.0042}}, "undoped_carriers_of_each_sign_per_cm3": {"600 K": 490000000000000.0, "900 K": 7.7e+16}, "fermi_level_below_the_valence_band_top_eV": {"300 K": [-0.07, -0.01, 0.07, 0.21], "600 K": [-0.23, -0.11, 0.02, 0.19], "900 K": [-0.42, -0.24, -0.06, 0.16]}, "conductivity_mass_in_electron_masses": {"300 K": [0.4, 0.41, 0.44, 0.54], "600 K": [0.48, 0.48, 0.5, 0.6], "900 K": [0.57, 0.58, 0.59, 0.68]}, "seebeck_mass_in_electron_masses": {"300 K": [1.0, 1.1, 1.5, 2.3], "600 K": [1.7, 1.7, 1.9, 2.2], "900 K": [2.0, 2.0, 2.0, 2.1]}, "highest_power_factor_over_relaxation_time_1e10_W_per_m_K2_s": {"300 K": 26, "600 K": 68, "900 K": 99}, "doping_at_that_power_factor_per_cm3": {"300 K": 6e+20, "600 K": 7e+20, "900 K": 9e+20}, "seebeck_coefficient_at_that_power_factor_microvolt_per_K": {"300 K": 90, "600 K": 139, "900 K": 162}, "with_a_coefficient_of_at_least_100_microvolt_per_K": {"highest_power_factor_over_relaxation_time_1e10_W_per_m_K2_s": {"300 K": 26}, "doping_at_that_power_factor_per_cm3": {"300 K": 4e+20}, "seebeck_coefficient_at_that_power_factor_microvolt_per_K": {"300 K": 100}}, "gap_of_these_bands_eV": 1.28}, "ground_state": {"method": "r²SCAN", "program": "dft", "energy_above_hull_meV_per_atom": 0, "magnetic_order": "none"}, "notes_on_the_results": {"notes": ["The bands are r²SCAN's, corrected by a fit to HSE06's own levels at 40 k-points. Near the edges the fit misses a point that is left out of it by about 7 meV, on average.", "The bands have a gap of 1.28 eV, against a gap of 0.87 eV in r²SCAN with spin–orbit coupling.", "Within 0.3 eV of their top, the valence bands have maxima at a point near k = (0.39, 0.5, −0.56) (2 valleys), at the zone-boundary point k = (0.5, 0, 0) (one valley, 0.04 eV lower), at a point near k = (0.4, 0.5, −0.56) (2 valleys, 0.08 eV lower), at the zone-boundary point k = (0, 0.5, 0.5) (one valley, 0.13 eV lower) and further off at other points. Here k is in the reciprocal axes of the conventional cell. Valleys with a barrier of under 15 meV between them count as one.", "The undoped values hang on the gap, and the coefficient above all on the assumption that electrons and holes have the same relaxation time. At 600 and 900 K they hold only for a perfect crystal, since a real one's defects can outnumber so few carriers. At 600 K the coefficient can be tens of μV/K off, since the sums count no state over 18 kT from the Fermi level. At 300 K the gap is too wide for the sums to give them.", "The highest power factor is sought among the dopings of 10¹⁷ to 10²¹ per cm³ that give the coefficient the carriers' own sign, and leave the Fermi level within 0.5 eV of the gap. At 300 K its coefficient is under 100 μV/K in size, so the carriers' own conduction of heat would leave a poor thermoelectric.", "The remaining notes are on the crystal's structure and ground state.", "At its size, the gap in r²SCAN is typically 20 to 40% too narrow, by our tests, and can be under half the real one."]}, "run_times": {"this_property": ["r²SCAN+SOC single point with band energies, 13 runs (12 atoms, 96 k-points): from 19 s (bands at 33 k-points) to 61 s (bands at 74 k-points) on 16 vCPUs (AMD EPYC), summing to 7.7 min.", "Gaussian-process model of a hybrid's correction to the bands, 3 runs: 1 to 2 s each on 4 vCPUs (AMD EPYC), summing to 5 s.", "HSE06+SOC single point with band energies, 4 runs (12 atoms, 3×3×3 k-mesh, light settings): from 92 s (bands at 6 k-points) to 1.9 min (bands at 9 k-points) on 32 vCPUs (AMD EPYC), summing to 6.8 min.", "BoltzTraP2, band interpolation and Boltzmann transport (12 atoms, 9 bands, 604 irreducible k-points): 23 s on 4 vCPUs (AMD EPYC).", "BoltzTraP2, band interpolation and search for valleys (12 atoms, 9 bands, 604 irreducible k-points): 19 s on 4 vCPUs (AMD EPYC).", "Together these used 5.8 vCPU-hours."]}}